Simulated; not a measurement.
{"material": "amorphous Hf₇₈Si₂₂ oxide", "nominal_atomic_percent": {"Hf": 26.0, "O": 66.67, "Si": 7.33}, "how_its_cells_were_made": "The learned potential PET-MAD-S 1.6 cooled 6 melts of about 100 atoms (starting temperature 4200 to 4500 K) at 93 to 99 K/ps, with its pressure corrected to DFT's, to 45% of their starting temperature, and then to 300 K in a few ps. VASP, in r²SCAN+rVV10 without spin, then relaxed each glass's atoms and volume at 0 K. Springs kept the hot anions from pairing. So fast a quench leaves more disorder than a real glass has, and the composition may really crystallise or unmix.", "cell": "Number 2 of 6. One cell's values scatter about the glass's.", "atoms_in_the_cell": {"Hf": 26, "O": 68, "Si": 8}, "structure": {"method": "A learned potential's quench, last relaxed in r²SCAN+rVV10 by our DFT code.", "cubic_cell_side_angstrom": 10.884, "positions_angstrom": {"Hf": [[3.9, 5.53, 2.17], [7.81, 7.25, 9.25], [5.23, 6.0, 4.82], [0.27, 0.99, 5.78], [0.57, 9.72, 1.25], [7.66, 5.38, 2.46], [3.2, 10.54, 9.85], [2.35, 9.13, 7.23], [5.83, 8.89, 7.1], [9.32, 4.43, 10.31], [4.16, 10.76, 1.96], [3.7, 7.13, 9.68], [10.75, 5.03, 5.11], [5.91, 7.9, 1.14], [0.17, 7.76, 9.29], [6.04, 4.8, 10.32], [3.87, 8.79, 4.35], [6.38, 2.47, 1.31], [8.37, 2.38, 4.04], [3.76, 1.23, 6.77], [10.87, 3.02, 2.35], [8.32, 10.68, 1.84], [10.11, 1.13, 10.05], [6.41, 10.66, 10.03], [2.47, 4.18, 8.86], [10.1, 8.55, 6.23]], "O": [[5.16, 9.13, 2.7], [9.37, 10.48, 6.02], [0.8, 4.2, 3.63], [10.3, 2.74, 0.26], [10.34, 3.29, 6.22], [4.94, 2.12, 5.37], [9.13, 4.18, 3.57], [6.58, 3.31, 3.48], [9.4, 6.04, 6.39], [10.81, 7.29, 4.5], [3.01, 10.33, 3.5], [5.93, 6.42, 2.78], [6.99, 7.01, 7.31], [2.11, 1.5, 5.72], [2.22, 3.39, 10.62], [9.33, 8.26, 8.16], [2.51, 9.9, 0.98], [8.88, 6.86, 2.77], [4.0, 9.98, 6.1], [4.72, 1.84, 2.69], [9.96, 9.3, 2.76], [6.16, 2.76, 10.27], [3.66, 6.85, 3.68], [0.86, 9.91, 5.93], [4.13, 5.09, 9.68], [8.04, 1.74, 5.86], [2.52, 6.22, 8.17], [6.63, 10.48, 6.31], [5.3, 4.32, 1.3], [7.83, 0.13, 3.9], [2.75, 7.66, 5.83], [4.01, 7.06, 0.85], [9.13, 2.86, 8.9], [10.36, 1.71, 3.95], [1.35, 0.84, 10.37], [8.3, 8.12, 5.4], [2.18, 8.74, 9.39], [7.68, 5.15, 9.19], [4.29, 4.29, 3.87], [4.19, 8.36, 8.11], [10.5, 5.01, 1.14], [2.47, 0.08, 8.02], [4.19, 5.51, 6.4], [10.84, 1.42, 7.87], [8.25, 1.85, 2.07], [4.82, 9.54, 10.86], [3.67, 1.23, 0.31], [1.4, 6.48, 10.47], [2.06, 5.25, 1.75], [3.33, 2.8, 7.9], [7.21, 5.64, 4.98], [9.64, 6.48, 9.99], [0.46, 7.48, 1.84], [4.93, 0.28, 8.74], [7.89, 4.05, 0.86], [8.29, 0.48, 10.39], [6.25, 0.44, 1.2], [6.93, 9.16, 8.85], [5.76, 7.06, 9.87], [10.22, 0.37, 1.23], [7.25, 6.39, 0.66], [1.54, 5.24, 6.06], [0.74, 7.85, 7.39], [7.48, 9.14, 0.77], [1.64, 2.01, 1.91], [0.38, 4.12, 8.62], [5.5, 7.92, 5.32], [10.66, 9.36, 10.41]], "Si": [[5.02, 2.83, 3.95], [2.73, 6.18, 6.54], [10.17, 7.71, 3.06], [2.19, 1.95, 0.4], [7.9, 0.14, 5.56], [10.36, 3.01, 7.82], [7.96, 6.66, 6.0], [0.87, 6.03, 1.05]]}}, "density": {"method": "The volume that VASP's r²SCAN+rVV10 gave after the learned potential's quench.", "known_error": "It was 4% from the measured density (root mean square) in 45 oxide glasses and dense films.", "g_per_cm3": 7.67}, "thermal_conductivity": {"method": "Calculated by the harmonic theory of Allen and Feldman, in r²SCAN+rVV10 without spin, by our plane-wave PAW DFT code. That relaxed the cell's atoms again at its volume, to 0.003 eV/Å, and found its force constants by perturbation theory, at 500 eV and Γ. They were interpolated to 4×4×4 wavevectors, with the long-ranged forces of the Born charges. A mode's diffusivity sums its couplings to the others by the heat flux, and we gave that sum's delta function a Gaussian's standard deviation of 1.2 meV, which is four spacings of the lower half of the modes. The modes have Bose–Einstein statistics, and the structure is frozen at every temperature. Anharmonicity, the long free paths of sound waves, any electrons' heat and a film's interfaces are left out.", "known_error": "It usually reads low, and it failed its check on films. For about 55 bulk oxide glasses at room temperature, it gave a median 0.8 of the measured value, and 0.65 to 1.1 for eight in ten. About a quarter of those were measured as diffusivities, which we multiplied by our own heat capacities. For 19 oxide and nitride films the median was 0.8 too, but that range was 0.5 to 1.6, and it predicted the changes between one laboratory's films no better than assuming none. In–Zn and In–Ga–Zn oxides read 0.45 to 0.75, and no oxide of Hf or Zr could be checked. Other temperatures are nearly unchecked, and the cold values can be much lower still, as Si₃N₄'s was at 100 K.", "at_300_k_w_per_m_k": 0.658, "along_x_y_and_z_at_300_k_w_per_m_k": [0.649, 0.657, 0.669], "by_temperature_w_per_m_k": {"100 K": 0.333, "150 K": 0.451, "200 K": 0.542, "250 K": 0.609, "300 K": 0.658, "400 K": 0.722, "500 K": 0.759, "600 K": 0.781}}, "dielectric_response": {"method": "Perturbation theory in r²SCAN+rVV10 by our DFT code, on a shifted 2×2×2 mesh, with the ions' part from the harmonic modes at Γ. One soft mode can dominate that part in a cell.", "known_error": "These weren't themselves checked against measurements. In 356 oxide cells both constants were a median 2% above those of a method in VASP, whose static constant erred by about 25% against measured oxides. That one was 1.6 to 1.8 times too high for five of nine films with much La or Zr, and only 0.4 to 0.6 of the four highest measured constants, those of Nb₂O₅, SrTa₂O₆, LaLuO₃ and a bismuth borate.", "electronic_dielectric_constant": 3.77, "static_dielectric_constant": 14.6, "mean_born_charges_e": {"Hf": 4.79, "O": -2.24, "Si": 3.49}}, "run_times": ["r²SCAN+rVV10 relaxation, perturbation theory with a field and Allen–Feldman sums in our DFT code (102 atoms): 896 s on 16 vCPUs (AMD EPYC)."]}